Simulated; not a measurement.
{"formula": "FeNi3Zn2", "space_group": "P4/mmm", "property": "magnetic ground state among collinear orders", "method": {"name": "r²SCAN", "program": "dft", "known_error": "On metals of V to Ni other than oxides and halides in our tests, it told rightly whether a magnet has a net moment or is an antiferromagnet in 82 of 96, made strong magnets' net moments 14% too large on average, and gave moments to 13 of 22 that have no magnetic order. Its competing phases and elements may have used any of our builds. Put on one zero, their energies agreed within 0.13 meV per atom in nine of ten, but about one magnetic run in fifty ended in another state."}, "notes": ["The moments are spins alone, and a site's is that within a sphere whose radius is about 0.4 of its atom's shortest bond.", "A label such as Ni2 counts that element's sites, in the structure's order.", "r²SCAN puts the magnetic metals Cr, Fe and Co too low in energy beside many of their compounds, so one that has been made can seem unstable, most of all where that element is among its competing phases.", "Plain r²SCAN's moments in the antiferromagnetic metals that we tested were about right where the measured ones are large, but 1 to 2 μB too high where those are about 2 μB or less. Plain r²SCAN also gives moments, small or large, to many metals that have no magnetic order."], "caution": "Some of these results are doubtful; see the notes after them.", "structure": {"cell": {"a": 2.629, "c": 9.979}, "sites": [["Fe", "1a", 0, 0, 0], ["Ni", "1d", 0.5, 0.5, 0.5], ["Ni", "2h", 0.5, 0.5, 0.164], ["Zn", "2g", 0, 0, 0.334]], "relaxed_in": "r²SCAN", "starting_structure": "a calculated one from the Alexandria database"}, "values": {"magnetic_order": "antiferromagnetic", "kind_of_order_is_decided_in_this_method": false, "net_moment_μB_per_formula_unit": 0.0, "site_moments_μB": {"Fe": [3.09, -3.09], "Ni2": [0.56, -0.56]}, "list_of_orders": [{"order": "the ground state's order (spins opposed in none of the Fe–Fe pairs at 2.63 Å, none at 3.72 Å and all at 9.98 Å)", "energy_meV_per_magnetic_atom": -2.7}, {"order": "spins opposed in none of the Fe–Fe pairs at 2.63 Å, none at 3.72 Å and half at 9.98 Å", "energy_meV_per_magnetic_atom": -2.0}, {"order": "parallel spins", "energy_meV_per_magnetic_atom": 0}, {"order": "spins opposed in 1/4 of the Fe–Fe pairs at 2.63 Å, half at 3.72 Å and all at 9.98 Å", "energy_meV_per_magnetic_atom": 45}, {"order": "spins opposed in all of the Fe–Fe pairs at 2.63 Å, none at 3.72 Å and all at 9.98 Å", "energy_meV_per_magnetic_atom": 70}]}, "ground_state": {"method": "r²SCAN", "program": "dft", "energy_above_hull_meV_per_atom": 23}, "notes_on_the_results": {"notes": ["By their coarse meshes of k-points, the list's energies can be several meV off.", "The magnetic order is undecided, since the lowest states are too close to rank with confidence. One of them has a net moment of 4.0 μB per formula unit, and the values are for another. Spins are parallel out to 6.19 Å, and opposed in all of the Ni2–Ni2 pairs at 6.71 Å and in none at 6.73 Å. The spins form (001) layers 1.6 to 6.7 Å apart, three up and three down.", "This is the lowest state found from 11 collinear starts. The list's distances and energies, per magnetic atom, are from rougher runs with fewer k-points, on the structure relaxed from parallel spins. With the full k-points, and relaxed only where that promised a gain, this state lies 3.3 meV per magnetic atom below parallel spins. Relaxing this order promised next to no gain, so its structure is the one to which the parallel start relaxed. The list leaves out further states, from +70 up. The atoms that count as magnetic here are all of the Fe and 2/3 of the Ni."]}}